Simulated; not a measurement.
{"formula": "ZrTiO4", "space_group": "P1", "property": "band gap under pressure", "method": {"name": "r²SCAN, from cells of slightly less and more volume with the shape and atoms relaxed, at 0 K", "program": "dft", "known_error": "In our tests of r²SCAN on nine mostly stiff crystals without moments, the gap's dE/d ln V was on average 1.0 eV from the measured one and its dE/dP 7 meV per GPa, though a soft crystal's error per GPa can be many times that."}, "notes": ["The remaining notes are on the crystal's structure and ground state.", "In a wide-gap oxide of Ti, V, Nb, Ta, Mo or W, the gap in r²SCAN is typically 0 to 15% below the measured edge of absorption, by our tests."], "caution": "Some of these results are doubtful; see the notes after them.", "structure": {"cell": {"a": 4.911, "b": 5.388, "c": 10.003, "alpha": 94.71, "beta": 92.35, "gamma": 91.24}, "sites": [["Zr", "1a", 0, 0, 0], ["Zr", "1a", 0.0196, 0.0174, 0.5008], ["Zr", "1a", 0.4355, 0.5022, 0.0041], ["Zr", "1a", 0.9476, 0.577, 0.7198], ["Ti", "1a", -0.0239, 0.5894, 0.2366], ["Ti", "1a", 0.4733, 0.4774, 0.4781], ["Ti", "1a", 0.4938, 0.1166, 0.7422], ["Ti", "1a", 0.521, 0.0763, 0.2339], ["O", "1a", 0.177, 0.6934, 0.8918], ["O", "1a", 0.2146, 0.665, 0.3951], ["O", "1a", 0.2295, 0.8801, 0.6532], ["O", "1a", 0.177, 0.332, 0.1395], ["O", "1a", 0.2722, 0.8297, 0.145], ["O", "1a", 0.2344, 0.1976, 0.8783], ["O", "1a", 0.237, 0.3633, 0.6153], ["O", "1a", 0.3112, 0.1639, 0.3842], ["O", "1a", 0.6568, 0.1757, 0.0735], ["O", "1a", 0.6657, 0.4201, 0.8334], ["O", "1a", 0.7238, 0.2316, 0.594], ["O", "1a", 0.7102, 0.4109, 0.3192], ["O", "1a", 0.7397, 0.9183, 0.8191], ["O", "1a", 0.7392, 0.7098, 0.5561], ["O", "1a", 0.7993, 0.9163, 0.3145], ["O", "1a", 0.7855, 0.6845, 0.081]], "relaxed_in": "r²SCAN", "starting_structure": "a calculated one from the Materials Project"}, "values": {"gap_slope_with_pressure_meV_per_GPa": 4.8, "gap_slope_with_log_volume_eV": -0.88, "least_direct_gap_slope_with_log_volume_eV": -0.79, "hydrostatic_bulk_modulus_GPa": 185}, "measured": ["Measured on ZrTiO4 (columbite-type (alpha-PbO2), disordered cations, Pbcn): bulk modulus 144 GPa (ceramic, 300 K, high-pressure x-ray diffraction)."], "ground_state": {"method": "r²SCAN", "program": "dft", "energy_above_hull_meV_per_atom": 21, "band_gap_eV": 3.19, "magnetic_order": "none"}, "notes_on_the_results": {"notes": ["With 2% less and more volume (steps of 0.02 in ln V), and the shape and atoms relaxed, the pressure changes by +3.88 and −3.53 GPa, which is a bulk modulus of 185 GPa. Each 1% of volume changes a by 0.28%, b by 0.43% and c by 0.31%, and the angles too.", "The r²SCAN gap changes by +19 meV when squeezed and by −16 meV when stretched, so dE/d ln V is −0.88 eV and dE/dP is 4.8 meV per GPa.", "The least direct gap changes by +17 meV when squeezed and by −15 meV when stretched, so its dE/d ln V is −0.79 eV and its dE/dP is 4.3 meV per GPa.", "A slope of under 1 eV in the volume is within the method's error, so even its sign is unsure.", "The remaining notes are on the crystal's structure and ground state.", "The crystal's relaxation moved far from the starting structure.", "Another structure of this formula, one from Alexandria in space group P2/c, lies 17 meV per atom below the crystal."]}, "run_times": {"this_property": ["r²SCAN relaxation in a fixed cell, 11 runs (24 atoms, 150 k-points): from 42 s (3 steps) to 88 s (6 steps) on 16 vCPUs (AMD EPYC), summing to 13 min.", "r²SCAN single point with band energies, 3 runs (24 atoms, 40 k-points): from 15 s (bands at 62 k-points) to 16 s (bands at 60 k-points) on 16 vCPUs (AMD EPYC), summing to 46 s.", "Together these used 3.6 vCPU-hours."]}}